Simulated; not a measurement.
{"formula": "SrAu6Ge4", "space_group": "I-42m", "property": "electric field gradients and quadrupole couplings", "method": {"name": "r²SCAN", "program": "dft", "known_error": "These runs use's own PAW data, which differ from the ground state's."}, "notes": ["The gradients are for atoms at rest. Vzz is the tensor's principal value of largest size. A coupling is the size of eQVzz/h, for the isotope's tabulated quadrupole moment Q (Stone, IAEA, INDC(NDS)-0833, 2021). A site's number counts its element's sites in the structure's order.", "Spin–orbit coupling is left out, which can move the gradients at and beside Au. In our tests it moved some heavy elements' by next to nothing, and Bi's in Bi₂Se₃ by over half."], "caution": "Some of these results are doubtful; see the notes after them.", "values": {"sites": {"Sr": {"Vzz_1e21_V_per_m2": 6.95, "asymmetry": 0.0, "isotope": "87Sr", "quadrupole_coupling_size_MHz": 51.3, "highest_NQR_line_MHz": 8.54}, "Au1": {"Vzz_1e21_V_per_m2": 11.0, "asymmetry": 0.61, "Vzz_axis": "along c", "isotope": "197Au", "quadrupole_coupling_size_MHz": 145, "highest_NQR_line_MHz": 76.8}, "Au2": {"Vzz_1e21_V_per_m2": 6.67, "asymmetry": 0.73, "Vzz_axis": "at right angles to c", "isotope": "197Au", "quadrupole_coupling_size_MHz": 88.2, "highest_NQR_line_MHz": 47.9}, "Ge": {"Vzz_1e21_V_per_m2": 5.41, "asymmetry": 0.95, "isotope": "73Ge", "quadrupole_coupling_size_MHz": 25.7, "highest_NQR_line_MHz": 3.95}}}, "structure": {"cell": {"a": 6.913, "c": 9.667}, "sites": [["Sr", "2a", 0, 0, 0], ["Au", "4c", 0, 0.5, 0], ["Au", "8i", 0.1684, 0.1684, 0.3632], ["Ge", "8i", 0.2049, 0.2049, 0.6384]], "relaxed_in": "r²SCAN", "starting_structure": "a calculated one from the Alexandria database"}, "ground_state": {"method": "r²SCAN", "program": "dft", "energy_above_hull_meV_per_atom": 127, "magnetic_order": "none"}, "notes_on_the_results": {"notes": ["By Löwdin's projections in the DFT code, Au1's d orbitals hold 9.65 electrons, and dxy + dx²−y² − (dxz + dyz)/2 − dz² is −0.06, with z along the axis of Vzz; Au2's d orbitals hold 9.58 electrons, and dxy + dx²−y² − (dxz + dyz)/2 − dz² is −0.02, with z along the axis of Vzz. These counts move charge from anions to cations, so they compare only between sites with like neighbours, and to about 0.03 electron. A positive imbalance makes Vzz more positive, but uneven p orbitals, which aren't counted, often outweigh it.", "The gradient at Au1 and Au2 is less sure than the known error says. Those of linear gold(I) were 11 to 38% too small, and those of square-planar gold(III) up to 1.9 mm/s off, most of all where the measured one is near zero.", "At Sr and Ge, a coarser mesh of k-points may change the gradient by up to a quarter, or by 0.04 × 10²¹ V/m² where it is small.", "Where the asymmetry is near 1, Vzz's sign and axis say little."]}, "run_times": {"this_property": ["r²SCAN single point with electric field gradients (11 atoms, 10×10×10 k-mesh): 85 s on 4 vCPUs (Intel Xeon).", "r²SCAN single point with electric field gradients on a coarser k-mesh as a check (11 atoms, 7×7×7 k-mesh): 67 s on 4 vCPUs (Intel Xeon).", "r²SCAN single point (11 atoms, 7×7×7 k-mesh): 44 s on 4 vCPUs (AMD EPYC).", "Together these used 13 vCPU-minutes."]}}